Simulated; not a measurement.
{"formula": "BaCN2", "space_group": "R-3c", "property": "Seebeck coefficient against doping and temperature", "of": {"carriers": "electrons"}, "method": {"name": "Boltzmann equation at a constant relaxation time, on r²SCAN's bands with spin–orbit coupling", "program": "The DFT code and BoltzTraP2 26.3.1", "known_error": "In our only tests with gaps over 1 eV in r²SCAN, on three oxides and TiCoSb, whose gaps reach 2.2 eV, it fell short of all 14 measured coefficients, typically by a third."}, "notes": ["BoltzTraP2 interpolated the bands from 96 k-points that symmetry leaves distinct, and misses further points near the edges by about 2 meV.", "Each mass is that of one parabolic band with as many electrons and the same conductivity or Seebeck coefficient.", "The values without an axis are for grains of all orientations side by side.", "While one sign of carrier conducts, the coefficient depends on how the relaxation time changes with energy, and not on its length. The second set of values has scattering in proportion to the density of states, which in doped crystals missed measurements by more, nearly always falling short, and sometimes had the wrong sign.", "The highest power factor is sought among the dopings of 10¹⁷ to 10²¹ per cm³ that give the coefficient the carriers' own sign, and leave the Fermi level within 0.5 eV of the gap.", "Doping only moves the Fermi level in the static crystal's bands, which is crude at 10²¹ per cm³. Phonon drag and polarons are left out, and whether the crystal can be so doped or so heated isn't calculated.", "The remaining notes are on the crystal's structure and ground state.", "A real form can lie above another if it is made at high pressure or temperature. DFT can also misrank two forms, as r²SCAN puts rutile above anatase, and hcp Co above bcc.", "The gap in r²SCAN is typically 20 to 30% too narrow, by our tests."], "structure": {"cell": {"a": 14.879, "c": 7.522}, "sites": [["Ba", "18e", 0.2084, 0, 0.25], ["C", "18e", 0.783, 0, 0.25], ["N", "36f", 0.0465, 0.2392, 0.8931]], "relaxed_in": "r²SCAN", "starting_structure": "a calculated one from the Materials Project"}, "values": {"net_doping_per_cm3": [1e+18, 1e+19, 1e+20, 1e+21], "seebeck_coefficient_microvolt_per_K": {"300 K": [-470, -276, -107, -22], "600 K": [-560, -363, -176, -40], "900 K": [-610, -412, -220, -57]}, "seebeck_coefficient_with_scattering_by_density_of_states_microvolt_per_K": {"300 K": [-419, -228, -73, 5], "600 K": [-508, -312, -130, 3], "900 K": [-557, -359, -168, -10]}, "seebeck_coefficient_by_axis_microvolt_per_K": {"a": {"300 K": [-469, -275, -106, -17], "600 K": [-558, -360, -173, -28], "900 K": [-604, -406, -213, -38]}, "c": {"300 K": [-473, -278, -110, -33], "600 K": [-567, -370, -185, -68], "900 K": [-626, -429, -238, -95]}}, "conductivity_over_relaxation_time_1e18_per_ohm_m_s": {"300 K": [0.033, 0.33, 3.2, 23], "600 K": [0.031, 0.31, 3.0, 21], "900 K": [0.029, 0.29, 2.8, 19]}, "conductivity_over_relaxation_time_by_axis_1e18_per_ohm_m_s": {"a": {"300 K": [0.038, 0.38, 3.6, 24], "600 K": [0.035, 0.35, 3.4, 22], "900 K": [0.032, 0.32, 3.1, 19]}, "c": {"300 K": [0.024, 0.24, 2.4, 21], "600 K": [0.024, 0.23, 2.3, 21], "900 K": [0.023, 0.23, 2.2, 20]}}, "fermi_level_above_the_conduction_band_bottom_eV": {"300 K": [-0.08, -0.01, 0.08, 0.37], "600 K": [-0.21, -0.09, 0.06, 0.36], "900 K": [-0.36, -0.18, 0.01, 0.34]}, "conductivity_mass_in_electron_masses": {"300 K": [0.85, 0.85, 0.88, 1.2], "600 K": [0.9, 0.9, 0.93, 1.3], "900 K": [0.97, 0.98, 1.0, 1.4]}, "seebeck_mass_in_electron_masses": {"300 K": [0.84, 0.84, 0.84, 0.72], "600 K": [0.84, 0.84, 0.84, 0.68], "900 K": [0.82, 0.82, 0.82, 0.65]}, "highest_power_factor_over_relaxation_time_1e10_W_per_m_K2_s": {"300 K": 3.8, "600 K": 9.7, "900 K": 15}, "doping_at_that_power_factor_per_cm3": {"300 K": 6e+19, "600 K": 2e+20, "900 K": 2e+20}, "seebeck_coefficient_at_that_power_factor_microvolt_per_K": {"300 K": -136, "600 K": -146, "900 K": -161}, "gap_of_these_bands_eV": 2.58}, "ground_state": {"method": "r²SCAN", "program": "dft", "energy_above_hull_meV_per_atom": 53, "magnetic_order": "none"}, "notes_on_the_results": {"notes": ["The bands have a gap of 2.58 eV, against a gap of 2.58 eV without spin–orbit coupling.", "Within 0.3 eV of their bottom, the conduction bands have minima at Γ (one valley).", "The remaining notes are on the crystal's structure and ground state.", "The crystal lies 53 meV per atom above another structure of this formula, one from our own calculations in space group I4/mcm."]}, "run_times": {"this_property": ["r²SCAN+SOC single point with band energies, 3 runs (24 atoms, 3×3×3 k-mesh): from 16 s (bands at 14 k-points) to 50 s (bands at 81 k-points) on 16 vCPUs (AMD EPYC), summing to 92 s.", "BoltzTraP2, band interpolation and Boltzmann transport (24 atoms, 15 bands, 96 irreducible k-points): 5 s on 4 vCPUs (AMD EPYC).", "BoltzTraP2, band interpolation and search for valleys (24 atoms, 15 bands, 96 irreducible k-points): 2 s on 4 vCPUs (AMD EPYC).", "Together these used 25 vCPU-minutes."]}}